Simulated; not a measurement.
{"material": "amorphous SiO₂/largely crystalline HfO₂ with an oxide layer of 50% Dy and 50% Y", "family": "dipole layers between amorphous silica and largely crystalline hafnia", "design": {"dopant": "Dy", "codopant": "Y", "share": 50}, "added_cations_1e14_per_cm2": {"Dy": 3.63, "Y": 3.63}, "method": "Learned potentials made this structure. NEP89 quenched the two films, and PET-MAD relaxed them, and then, with every mass set to 25 u, melted the middle of the stack at 5000 K, held it at 3200 K for 4.5 ps, cooled it to 1400 K in 9 ps and then to 100 K, and relaxed it. r²SCAN in our DFT code at 500 eV (PAW, Γ point, dipole correction) then relaxed it for up to 12 steps, towards 0.12 eV/Å. Atoms tagged 0 stayed where the potentials put them, and those tagged 2 moved as one body. The undoped stacks' and crystalline oxides' values were calculated beforehand in our DFT code, with the same PAW files. A threshold shift is the vacuum step of a blank, which is the same stack with a layer of HfO₂, less this stack's. The learned potential is poor for open 4f shells, so it melted Y in place of Dy, and only the DFT relaxation tells the two apart. There Dy is trivalent, with its 4f electrons held in the core, so their levels are left out of the gap.", "check_against_measurements": "This method missed its check: for six elements, differences between mean shifts were 0.32 V off, where 0.25 was allowed and predicting no change gives 0.44. That supports a large change's direction, and not its size. The other quantities are unchecked. Measured with Dy alone, in other stacks: about −0.25 V from a 1 nm cap, of which an unknown share reached the interface (Van Elshocht et al., Journal of Vacuum Science and Technology B 27, 209, 2009). Measured with Y alone, in other stacks: −0.14 V for 0.1 nm of its oxide, and −0.22 V for 0.7 nm (Zheng et al., IEEE Transactions on Electron Devices, 2022).", "limits": "There is no silicon channel, gate metal or fixed charge, and the layer was put at the interface by hand. The potentials have no explicit long-range electrostatics. PET-MAD's energies favour large dipoles more than r²SCAN's do, so it probably exaggerates differences between layers. The slab's free faces can set its gap. The melt's height is fixed by an assumed volume for each oxide, which the added thickness mostly repeats.", "note": "This is one small glass. Its step scatters from glass to glass by 0.6 to 1.2 V, depending on the layer, so only the mean of many is a prediction. A state's shares are as our DFT code divides it among the atoms, and another division would give other shares.", "caution": "Some of these results are doubtful; see the notes after them.", "zero_of_the_shifts": "The blank only adds HfO₂ to HfO₂, which should shift nothing, yet its vacuum step lies 0.26 ± 0.05 V from that of the stack with no layer, for an unknown cause. So the zero of these shifts is unsure by about that much, and those from the blank were mostly more negative than the measured ones.", "threshold_shift_of_all_cells_V": {"mean": -0.301, "standard_error": 0.07, "cells": 128, "mean_from_the_stack_with_no_layer": -0.036}, "r2SCAN": {"vacuum_step_hafnia_less_silica_eV": -0.884, "slab_gap_eV": 4.417, "highest_filled_state_shares": {"O": 0.95, "Si": 0.02, "Hf": 0.01, "Dy": 0.01, "Y": 0.01}, "lowest_empty_state_shares": {"O": 0.51, "Si": 0.03, "Hf": 0.35, "Dy": 0.09, "Y": 0.03}, "threshold_shift_V": -0.738, "largest_force_left_eV_per_angstrom": 0.116, "dopants": {"Dy": {"effective_coordination_number": 5.26, "oxygen_bond_angstrom": 2.246, "share_of_its_oxygens_on_Si": 0.33, "share_of_its_oxygens_on_Hf": 0.72}, "Y": {"effective_coordination_number": 5.33, "oxygen_bond_angstrom": 2.261, "share_of_its_oxygens_on_Si": 0.29, "share_of_its_oxygens_on_Hf": 0.76}}, "Si_O_Si_bridges": 42, "oxygens_on_one_Si": 12, "O_O_bonds": 0}, "structure_from_the_learned_potentials": {"cell_angstrom": [10.5, 10.5, 29.0], "elements": "O Si O Si O O O Si Si Si Si O O O O O O O Si O O O O O O O O Si Si O O O Si Si Si Si O O O O O Si O Si Si O O Si O O O Si Si Si O O Si O O O O O O O O O O Si Si O O Si O O O O Hf O Hf O Hf O O O O O O O Hf O O O O Hf O Hf Hf Hf Hf Hf O O O O O O O O Hf Hf O O O O O O O O Hf Hf O O Hf O Hf O O Hf O Hf O Hf O O Hf O Hf O Hf Hf O Hf O O O O Dy O O Y O Y Y Dy O O Y O Dy Dy O O O O", "tags": "11100011011101111000110011011101001011001111000111100000000100000100000112211211111112122112122122112222121111211122211212222222211211212212112211111111111111111111", "positions_angstrom": [[9.87, 6.912, 11.955], [2.25, 3.303, 10.931], [6.65, 2.488, 9.983], [8.991, 2.382, 6.282], [5.299, 9.043, 7.181], [9.316, 6.219, 5.196], [7.735, 8.381, 14.549], [8.63, 0.625, 11.637], [4.609, 7.704, 7.764], [2.95, 5.998, 11.88], [6.388, 2.356, 11.642], [1.861, 0.153, 10.493], [9.418, 9.768, 7.543], [6.184, 0.015, 14.666], [9.745, 5.725, 9.66], [4.582, 6.381, 11.561], [4.32, 5.128, 9.47], [3.86, 3.095, 8.069], [1.38, 1.75, 6.641], [6.755, 5.609, 5.188], [2.826, 4.383, 11.984], [4.906, 7.621, 9.356], [10.026, 8.776, 5.195], [5.055, 3.831, 5.93], [6.015, 3.683, 12.445], [8.57, 0.747, 9.993], [8.08, 2.36, 7.636], [5.366, 6.208, 10.054], [8.69, 1.66, 15.979], [8.945, 0.208, 15.383], [10.437, 7.407, 7.394], [1.739, 6.576, 10.923], [5.292, 5.45, 5.862], [2.692, 6.386, 6.213], [2.727, 0.997, 9.374], [8.342, 5.941, 8.822], [6.911, 5.736, 9.749], [1.978, 0.532, 13.197], [0.071, 2.704, 6.554], [8.96, 0.892, 5.577], [1.887, 4.146, 9.586], [6.936, 9.497, 13.654], [9.95, 2.502, 15.396], [1.163, 0.834, 11.828], [9.948, 10.167, 6.045], [8.339, 5.241, 7.381], [8.464, 3.611, 5.363], [7.515, 1.526, 8.984], [7.878, 9.891, 12.389], [5.379, 1.161, 12.01], [3.293, 2.182, 10.378], [4.161, 2.634, 6.547], [5.199, 0.071, 7.696], [8.218, 5.172, 5.762], [0.951, 0.298, 6.043], [2.693, 2.35, 5.875], [10.4, 7.28, 5.763], [2.547, 5.174, 7.306], [3.906, 0.121, 8.674], [10.481, 8.283, 9.762], [8.208, 7.57, 8.662], [5.4, 6.366, 7.229], [3.919, 6.022, 5.179], [6.625, 0.3, 8.404], [1.715, 1.569, 8.204], [1.048, 2.467, 11.6], [4.995, 1.237, 6.57], [9.597, 8.398, 8.393], [3.162, 4.442, 8.634], [3.12, 7.67, 7.107], [1.366, 6.71, 5.361], [0.124, 6.843, 10.556], [1.668, 3.12, 16.576], [1.854, 9.779, 23.817], [1.855, 6.282, 23.821], [2.598, 4.916, 19.005], [4.392, 4.362, 19.663], [1.852, 2.779, 23.818], [5.096, 7.024, 13.828], [0.041, 6.309, 20.149], [4.629, 1.021, 19.625], [2.499, 7.87, 19.118], [3.233, 2.491, 19.408], [5.15, 6.279, 20.004], [5.749, 1.158, 17.974], [4.259, 4.532, 21.808], [5.2, 8.057, 17.782], [9.508, 4.537, 21.806], [3.005, 8.03, 23.393], [5.454, 9.75, 20.224], [0.409, 9.929, 20.156], [9.512, 8.029, 21.808], [8.375, 9.906, 19.614], [3.001, 1.03, 23.39], [6.78, 1.032, 22.004], [1.29, 6.365, 18.53], [0.419, 9.78, 22.288], [5.67, 6.281, 22.292], [4.429, 8.146, 19.566], [8.985, 8.013, 19.567], [9.505, 1.036, 21.805], [1.534, 4.532, 22.003], [9.545, 9.784, 23.756], [9.543, 2.784, 23.757], [5.721, 5.865, 15.382], [9.547, 6.281, 23.763], [8.158, 4.532, 17.678], [10.306, 7.624, 14.711], [1.485, 9.671, 18.468], [9.111, 4.63, 19.674], [6.784, 4.533, 22.002], [5.503, 4.279, 18.021], [0.23, 2.795, 20.158], [6.902, 6.281, 13.101], [4.255, 1.031, 21.807], [7.106, 6.281, 23.82], [4.296, 9.782, 23.765], [0.056, 8.122, 18.205], [6.993, 2.828, 18.038], [8.25, 1.032, 23.389], [3.455, 10.189, 18.551], [4.296, 6.279, 23.761], [8.255, 8.03, 23.392], [1.539, 8.031, 22.002], [3.001, 4.529, 23.392], [7.103, 2.783, 23.819], [6.786, 8.03, 22.003], [5.666, 2.782, 22.291], [7.105, 9.78, 23.818], [9.474, 1.053, 19.594], [0.123, 4.587, 18.268], [5.667, 9.78, 22.292], [8.181, 2.786, 19.728], [7.944, 6.254, 19.758], [0.416, 2.782, 22.288], [8.918, 5.153, 14.543], [8.253, 4.532, 23.391], [1.53, 1.031, 22.001], [1.529, 3.008, 18.549], [0.418, 6.282, 22.292], [5.625, 2.769, 20.175], [8.778, 6.86, 13.556], [4.261, 8.037, 21.81], [4.293, 2.781, 23.76], [7.932, 1.974, 12.208], [7.314, 2.572, 15.86], [4.233, 0.107, 13.43], [10.159, 0.339, 12.031], [8.073, 7.85, 17.684], [6.569, 6.274, 17.604], [1.406, 6.194, 16.533], [9.356, 8.822, 16.235], [1.447, 1.172, 15.515], [10.362, 4.518, 16.089], [2.989, 6.598, 13.396], [1.254, 9.553, 16.377], [6.896, 4.279, 14.284], [3.558, 0.74, 15.446], [1.949, 7.72, 15.14], [4.963, 10.017, 16.543], [5.635, 8.773, 12.932], [4.091, 8.417, 15.025], [8.681, 1.518, 17.639], [0.752, 1.081, 18.192]]}, "structure_after_r2SCAN": {"cell_angstrom": [10.5, 10.5, 29.0], "elements": "O Si O Si O O O Si Si Si Si O O O O O O O Si O O O O O O O O Si Si O O O Si Si Si Si O O O O O Si O Si Si O O Si O O O Si Si Si O O Si O O O O O O O O O O Si Si O O Si O O O O Hf O Hf O Hf O O O O O O O Hf O O O O Hf O Hf Hf Hf Hf Hf O O O O O O O O Hf Hf O O O O O O O O Hf Hf O O Hf O Hf O O Hf O Hf O Hf O O Hf O Hf O Hf Hf O Hf O O O O Dy O O Y O Y Y Dy O O Y O Dy Dy O O O O", "tags": "11100011011101111000110011011101001011001111000111100000000100000100000112211211111112122112122122112222121111211122211212222222211211212212112211111111111111111111", "positions_angstrom": [[10.012, 6.887, 11.903], [2.245, 3.306, 10.921], [6.664, 2.547, 9.883], [8.991, 2.382, 6.282], [5.299, 9.043, 7.181], [9.316, 6.219, 5.196], [7.691, 8.489, 14.394], [8.642, 0.677, 11.535], [4.609, 7.704, 7.764], [2.962, 6.023, 11.779], [6.392, 2.401, 11.523], [1.853, 0.146, 10.442], [9.418, 9.768, 7.543], [6.219, 0.16, 14.405], [9.77, 5.727, 9.614], [4.601, 6.362, 11.511], [4.33, 5.117, 9.455], [3.86, 3.095, 8.069], [1.38, 1.75, 6.641], [6.755, 5.609, 5.188], [2.791, 4.416, 11.965], [4.924, 7.607, 9.348], [10.026, 8.776, 5.195], [5.055, 3.831, 5.93], [5.988, 3.752, 12.26], [8.625, 0.81, 9.903], [8.08, 2.36, 7.636], [5.394, 6.187, 10.028], [8.803, 1.854, 15.608], [8.972, 0.413, 14.958], [10.437, 7.407, 7.394], [1.814, 6.584, 10.749], [5.292, 5.45, 5.862], [2.692, 6.386, 6.213], [2.733, 1.006, 9.358], [8.342, 5.941, 8.822], [6.929, 5.71, 9.728], [1.969, 0.442, 13.109], [0.071, 2.704, 6.554], [8.96, 0.892, 5.577], [1.88, 4.13, 9.57], [6.941, 9.588, 13.443], [10.075, 2.706, 15.079], [1.154, 0.817, 11.771], [9.948, 10.167, 6.045], [8.339, 5.241, 7.381], [8.464, 3.611, 5.363], [7.515, 1.539, 8.943], [7.89, 9.891, 12.167], [5.4, 1.189, 11.823], [3.288, 2.185, 10.373], [4.161, 2.634, 6.547], [5.199, 0.071, 7.696], [8.218, 5.172, 5.762], [0.951, 0.298, 6.043], [2.693, 2.35, 5.875], [10.4, 7.28, 5.763], [2.547, 5.174, 7.306], [3.906, 0.121, 8.674], [10.5, 8.302, 9.739], [8.208, 7.57, 8.662], [5.4, 6.366, 7.229], [3.919, 6.022, 5.179], [6.625, 0.3, 8.404], [1.715, 1.569, 8.204], [1.066, 2.46, 11.61], [4.995, 1.237, 6.57], [9.597, 8.398, 8.393], [3.162, 4.442, 8.634], [3.12, 7.67, 7.107], [1.366, 6.71, 5.361], [0.182, 6.838, 10.474], [1.815, 3.409, 16.205], [2.049, 10.011, 23.432], [2.05, 6.513, 23.436], [2.765, 5.142, 18.627], [4.55, 4.576, 19.285], [2.048, 3.01, 23.432], [5.096, 7.157, 13.645], [0.205, 6.523, 19.778], [4.791, 1.248, 19.268], [2.658, 8.087, 18.734], [3.415, 2.726, 19.014], [5.315, 6.505, 19.588], [5.909, 1.363, 17.624], [4.454, 4.763, 21.423], [5.368, 8.283, 17.433], [9.704, 4.769, 21.421], [3.2, 8.262, 23.008], [5.635, 9.977, 19.844], [0.637, 10.195, 19.784], [9.708, 8.261, 21.423], [8.608, 10.108, 19.242], [3.197, 1.261, 23.005], [6.975, 1.264, 21.619], [1.454, 6.585, 18.153], [0.614, 10.011, 21.903], [5.865, 6.513, 21.907], [4.58, 8.386, 19.2], [9.153, 8.184, 19.241], [9.701, 1.268, 21.42], [1.729, 4.763, 21.618], [9.74, 10.015, 23.371], [9.738, 3.015, 23.372], [5.75, 6.039, 15.168], [9.742, 6.513, 23.378], [8.32, 4.725, 17.335], [10.256, 7.714, 14.576], [1.639, 9.872, 18.101], [9.291, 4.822, 19.311], [6.979, 4.764, 21.617], [5.667, 4.464, 17.657], [0.418, 3.029, 19.77], [6.898, 6.41, 12.861], [4.45, 1.262, 21.422], [7.301, 6.512, 23.435], [4.491, 10.014, 23.38], [0.199, 8.33, 17.87], [7.151, 3.024, 17.708], [8.446, 1.263, 23.004], [3.611, 10.395, 18.222], [4.491, 6.51, 23.376], [8.45, 8.262, 23.007], [1.734, 8.262, 21.616], [3.197, 4.76, 23.006], [7.298, 3.015, 23.434], [6.981, 8.261, 21.618], [5.861, 3.014, 21.906], [7.3, 10.011, 23.433], [9.67, 1.269, 19.209], [0.28, 4.82, 17.889], [5.862, 10.012, 21.907], [8.371, 2.971, 19.368], [8.103, 6.425, 19.445], [0.612, 3.013, 21.903], [8.882, 5.265, 14.299], [8.448, 4.763, 23.006], [1.726, 1.262, 21.616], [1.711, 3.269, 18.168], [0.614, 6.514, 21.907], [5.81, 2.989, 19.793], [8.752, 6.98, 13.384], [4.456, 8.268, 21.425], [4.488, 3.012, 23.375], [7.929, 2.012, 12.114], [7.423, 2.754, 15.542], [4.228, 0.151, 13.24], [10.15, 0.356, 11.96], [8.207, 8.029, 17.403], [6.698, 6.475, 17.334], [1.583, 6.416, 16.172], [9.396, 9.088, 15.976], [1.55, 1.409, 15.293], [10.484, 4.758, 15.727], [2.968, 6.728, 13.234], [1.288, 9.77, 16.046], [6.866, 4.418, 14.074], [3.647, 0.941, 15.202], [1.929, 7.997, 14.811], [5.088, 10.232, 16.274], [5.648, 8.87, 12.71], [4.103, 8.632, 14.758], [8.843, 1.676, 17.266], [0.961, 1.319, 17.775]]}, "notes_on_the_results": {"known_limit": "Where our DFT code holds a lanthanide's 4f shell in the core, it uses pslibrary's PAW files with an added f projector. That projector was set by agreement with VASP, so a repeat in VASP isn't wholly independent. "}, "run_times": ["melt and quench of 2 cells with the learned potential PET-MAD, 64 runs (164 atoms): 2,441 to 5,552 s each on 4 vCPUs (AMD EPYC, Intel Xeon).", "r²SCAN relaxation in our DFT code, 128 runs (164 atoms): 108 to 2,228 s each on 16 vCPUs (AMD EPYC, Intel Xeon).", "HSE06 single point in our DFT code, 4 runs (164 atoms): 458 to 1,429 s each on 16 vCPUs (AMD EPYC, Intel Xeon)."]}